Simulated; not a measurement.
{"reaction": "[Y(C₆H₅O₂)(H₂O)₆]²⁺ ⇌ [Y(C₆H₄O₂)(H₂O)₆]⁺ + H⁺", "what": "Loss of a proton from Y(III) with 1 × catecholate, at a net charge of +2", "ligand": {"name": "catecholate", "as_a_neutral_molecule": "C₆H₆O₂", "SMILES_without_its_movable_protons,_and_with_its_donors_numbered": "[O-:1]c1ccccc1[O-:2]"}, "about": "An equilibrium in water at 25 °C and infinite dilution, of the sort that decides what wet etches, cleans and polishes dissolve and keep in solution. A complex here has one central atom, and is given in its lowest form found, with whatever number of bound waters that has. Ions and ligands are crossed to fill series, so many of these species would really precipitate, polymerise or react further, or form too slowly to be seen, and none of that is considered.", "series": ["Loss of a proton from M(III) with 1 × catecholate, at a net charge of +2", "Loss of a proton from Y(III) with 1 × L, at a net charge of +2", "Loss of a proton from Y(III) with n × catecholate, at a net charge of +4 − 2n", "Loss of a proton from Y(III) with 1 × catecholate, at a net charge of q"], "method": {"solvent": "There are two models of the water, both inside a continuum. The fuller one gives each solute 12 explicit outer waters, beyond any that are bound to its centre. The other has no outer waters. The continuum has no hydrogen bonds, and hydrates small or highly charged ions too weakly, so without outer waters a reaction that neutralises charge is often too favourable by many powers of ten.", "structures": "The learned potential OrbMol-v2, with a cheap continuum and corrections from DFT, searched the number of bound waters, the donors, the protons' places, the shape and the conformation. The lowest forms were then relaxed in B3LYP-D4 by PySCF, in C-PCM water with SMD's radii, with def2-SVP on H to F, def2-TZVP on heavier atoms (less the main groups' f functions), and diffuse functions on N, chalcogens and halogens. They were ranked by their free energy in ωB97M-V, the main method, less 8 kJ/mol for each bound water, which is our estimate of its gain from outer waters. The lowest was given outer waters, as were any close second and any likely form with one or two more bound waters, which may last only among outer ones. The lowest of those was then taken, by that method and the potential's vibrations, or by DFT's own where those were in doubt. It's used in every method. The model with no outer waters uses the form from which that cluster was begun, which needn't be its own lowest. Except under its clusters, a species is described below as it is with no outer waters.", "outer_waters": "The learned potential searched about 250 arrangements of the outer waters on that form, and B3LYP-D4 relaxed the whole of the likeliest cluster in which the solute keeps its protons and ligands. Its vibrations are from one-sided differences of DFT's forces, less the potential's estimate of their anharmonic error. A solute X has the chemical potential of X(H₂O)₁₂, less that of (H₂O)₁₂ at a twelfth of the liquid's concentration. One minimum so stands for the liquid's many arrangements. Bound waters may come off as it relaxes, which leaves more than 12 outer ones, and those further ones are subtracted at water's own chemical potential. The solute's conformation isn't searched again among the waters, so it may keep an inner hydrogen bond that they would really open. A free ligand, or an ion with only water's ligands, usually has the mean of two or three independent searches. Any CCSD(T) value with outer waters is ωB97M-V's, plus what CCSD(T) changes in the reaction without them, in which each proton is for this counted as H₃O⁺ less H₂O. There is none if a species has another form among the waters.", "free_energies": "All methods share the terms for nuclear motion: a rigid rotor with B3LYP-D4's unscaled harmonic vibrations, from differences of its forces, with Grimme's free-rotor entropy for modes under about 100 cm⁻¹. Small imaginary wavenumbers, which waters' nearly free turns often give, count as real. The terms include the spin's multiplicity and the symmetry number, which for a complex and its clusters is that of its donors on the nearest ideal polyhedron, halved if it's chiral and its ligand isn't. A linear complex has the whole molecule's, if that is larger. Other forms, conformers and orbital degeneracy aren't counted. Solutes are at 1 mol/L, and water is the pure liquid.", "energies": "Final energies are single points by PySCF, in the def2-TZVPD basis with density fitting, in SMD's continuum of water at 25 °C, with SMD18's radii for Br and I and at least 2 Å for each metal. Elements past Kr have def2's scalar-relativistic core potentials, and there is no other relativity, no spin–orbit coupling and no counterpoise correction. The second continuum is C-PCM, with 1.2 times the van der Waals radii (1.32 Å for H, and at least 2.4 Å for metals) and no surface tensions. The values in a vacuum are on the same structures. There most ions with two or more negative charges don't bind their last electrons, which only the basis holds in.", "water": "With outer waters, a water molecule's chemical potential is the step from (H₂O)₁₂ to (H₂O)₁₃, by the means of about 16 searches of each. Without them, it's that of one molecule in the continuum, at 55.34 mol/L.", "protons": "With outer waters, the proton's chemical potential is calculated, as the step from (H₂O)₁₂ to H⁺(H₂O)₁₂. Without them it isn't calculated: its hydration free energy is −1112.5 kJ/mol, which Tissandier and colleagues derived from measurements (as given by Kelly, Cramer and Truhlar, J. Phys. Chem. B 111, 408).", "properties": "Charges, spins and Wiberg's bond orders are of ωB97M-V's orbitals in SMD, in intrinsic atomic orbitals that are built on the free atoms' Hartree–Fock orbitals. The frontier levels are that calculation's too, where the lowest empty one is often a diffuse state, and the dipole is about the centre of mass.", "tests": "Of 464 species that were searched again with twice the starts, 13 came out over 14 kJ/mol lower with outer waters, which is 2.5 powers of ten in a constant, and 13 as much higher. The largest fall was 25 kJ/mol. Of 925 searches of outer waters on ions that had several, 1 ended over 25 kJ/mol above their middle one, or the lower of two. Such a stray is left out, but wouldn't be noticed in a complex with a ligand, which nearly always has only one. In 189 reactions with no outer waters, ωB97M-V/def2-QZVPPD was 2.9 kJ/mol from the main method on average (4.2% of their free energies' mean size). In 189 reactions with no outer waters, ωB97M-V by Psi4 was 0.9 kJ/mol from the main method on average (1.3% of their free energies' mean size).", "runs": "The runs below include those on rival forms, whose warnings needn't apply to the forms that are used."}, "results": [{"model": "with 12 outer waters", "equation": "[Y(C₆H₅O₂)(H₂O)₆]²⁺ ⇌ [Y(C₆H₄O₂)(H₂O)₆]⁺ + H⁺", "known_error": "Against 183 pKa values of complexes and oxoacids that were measured, or follow from measured constants, ωB97M-V's values with 12 outer waters were 1.6 powers of ten off on average (26% of their mean size), with a mean error of −0.3. The other methods' average misses were: PBE0-D3(BJ) 2.2, r²SCAN-D4 2.6, CCSD(T) 2.1 (on 81). Between like-charged cases that differ only in the ion or the ligand, the 1548 changes were off by 55% of their measured mean size, and 90% of the 1221 of a power of ten or more had the right sign. Within one oxidation state, the 563 changes were off by 80% of their measured mean size, and 85% of the 362 of a power of ten or more had the right sign. The check of ωB97M-V, whose marks were 2 powers of ten, 50% and 85%, was missed. For the 27 with this case's charges, the mean error was −0.4, with a standard deviation of 1.6. Too few have this ion or this ligand to give an error for those.", "scatter": "Independent searches of one solute's outer waters scatter by about 6 kJ/mol, which here is a standard deviation of about 1.4 in the value.", "pKa": {"ωB97M-V": 5.3, "PBE0-D3(BJ)": 3.7, "r²SCAN-D4": 2.8}, "agreement": "The 3 methods agree in sign, and span 2.5, or 47% of ωB97M-V's value. They share the structures and the model of the water, whose errors aren't in that spread."}, {"model": "with no outer waters", "equation": "[Y(C₆H₅O₂)(H₂O)₆]²⁺ + H₂O ⇌ [Y(C₆H₄O₂)(H₂O)₇]⁺ + H⁺", "known_error": "Against 184 pKa values of complexes and oxoacids that were measured, or follow from measured constants, ωB97M-V's values with no outer waters were 3.7 powers of ten off on average (61% of their mean size), with a mean error of −1.6. The other methods' average misses were: PBE0-D3(BJ) 3.7, r²SCAN-D4 3.6, LC-ωPBE-D3(BJ) 3.8, CCSD(T) 4.3 (on 98). Between like-charged cases that differ only in the ion or the ligand, the 1583 changes were off by 91% of their measured mean size, and 87% of the 1256 of a power of ten or more had the right sign. Within one oxidation state, the 564 changes were off by 118% of their measured mean size, and 85% of the 363 of a power of ten or more had the right sign. The check of ωB97M-V, whose marks were 2 powers of ten, 50% and 85%, was missed. For the 27 with this case's charges, the mean error was −3.1, with a standard deviation of 2.6. Too few have this ion or this ligand to give an error for those.", "pKa": {"ωB97M-V": 7.1, "PBE0-D3(BJ)": 9.7, "r²SCAN-D4": 6.7, "LC-ωPBE-D3(BJ)": 11.2}, "agreement": "The 4 methods agree in sign, and span 4.5, or 63% of ωB97M-V's value. They share the structures and the model of the water, whose errors aren't in that spread.", "in_another_continuum": {"ωB97M-V in C-PCM": 2.1}}], "free_energy's_parts_kJ_per_mol": {"ωB97M-V energy in a vacuum": 628.7, "ωB97M-V SMD solvation": 538.6, "the protons' cited hydration": -1112.5, "B3LYP-D4 nuclear motion, with spin and symmetry": -14.5, "total with no outer waters": 40.3, "ωB97M-V change to the model with outer waters": -10.0, "total with 12 outer waters": 30.3}, "species": [{"species": "[Y(C₆H₅O₂)(H₂O)₆]²⁺", "spin": "singlet", "coordination_number": 8, "shape": "dodecahedral", "bonds_to_the_centre": [{"donor": "phenolic O of C₆H₅O₂", "B3LYP-D4_lengths_Å": [2.215], "ωB97M-V_bond_orders": [0.54]}, {"donor": "phenolic OH of C₆H₅O₂", "B3LYP-D4_lengths_Å": [2.461], "ωB97M-V_bond_orders": [0.27]}, {"donor": "H₂O", "B3LYP-D4_lengths_Å": [2.407, 2.413, 2.422, 2.428, 2.431, 2.443], "ωB97M-V_bond_orders": [0.31, 0.31, 0.3, 0.3, 0.29, 0.29]}], "ωB97M-V_charges_e": {"Y": 1.46, "C₆H₅O₂": -0.5, "H₂O, on average": 0.17}, "the_ligands'_movable_protons_are_on": {"phenolic O, bound to the centre": 1}, "most_positive_proton": {"on": "O", "ωB97M-V_charge_e": 0.435, "B3LYP-D4_bond_length_Å": 0.97}, "ωB97M-V_levels_eV": {"highest filled": -7.96, "lowest empty": 0.35}, "ωB97M-V_dipole_D": 15.99, "ωB97M-V_SMD_solvation_energy_kJ_per_mol": -914.0, "B3LYP-D4_zero_point_energy_kJ_per_mol": 636.7, "symmetry_number": 1, "searched": {"relaxations by the learned potential": 176, "constitutions ranked by DFT": 22, "forms that DFT began to relax": 9}, "other_forms": [{"form": "[Y(C₆H₅O₂)(H₂O)₇]²⁺", "spin": "singlet", "shape": "square antiprismatic", "donors": {"phenolic O of C₆H₅O₂": 1, "H₂O": 7}, "the_ligands'_movable_protons_are_on": {"phenolic O": 1}, "free_energy_above_it_with_no_outer_waters_kJ_per_mol": {"ωB97M-V": 12.3, "PBE0-D3(BJ)": 10.7, "r²SCAN-D4": 8.5, "LC-ωPBE-D3(BJ)": 16.4}}, {"form": "[Y(C₆H₅O₂)(H₂O)₅]²⁺", "spin": "singlet", "shape": "capped trigonal prismatic", "donors": {"phenolic OH of C₆H₅O₂": 1, "phenolic O of C₆H₅O₂": 1, "H₂O": 5}, "the_ligands'_movable_protons_are_on": {"phenolic O, bound to the centre": 1}, "free_energy_above_it_with_no_outer_waters_kJ_per_mol": {"ωB97M-V": 6.6, "PBE0-D3(BJ)": 1.4, "r²SCAN-D4": 7.5, "LC-ωPBE-D3(BJ)": 0.4}}], "B3LYP-D4_harmonic_wavenumbers_cm⁻¹": "21 29 50 65 67 82 90 97 109 120 125 130 144 145 151 154 162 166 170 187 209 224 237 242 254 270 275 280 298 308 311 317 330 336 343 363 425 464 465 479 485 488 501 513 550 577 582 612 753 762 797 872 872 949 994 1042 1104 1145 1162 1237 1284 1312 1382 1487 1525 1565 1570 1572 1573 1574 1585 1625 1652 3172 3179 3186 3198 3751 3754 3755 3756 3759 3761 3773 3826 3832 3832 3833 3837 3841", "B3LYP-D4_atoms_Å": "Y 0.000 0.000 0.000; O -1.765 -0.018 1.715; C -3.068 0.033 1.253; C -4.186 -0.014 2.074; C -5.461 0.047 1.490; C -5.583 0.153 0.101; C -4.445 0.199 -0.716; C -3.157 0.139 -0.156; O -2.032 0.176 -0.864; H -4.059 -0.096 3.157; H -6.350 0.011 2.125; H -6.574 0.201 -0.357; H -4.539 0.282 -1.802; O 0.463 -1.371 -1.943; O 2.392 0.243 -0.338; O 0.042 2.198 0.980; O 0.324 1.512 -1.891; O 1.116 -0.326 2.135; O -0.373 -2.307 0.598; H -0.250 -1.957 -2.244; H 0.786 -1.044 2.698; H 0.054 2.957 0.375; H -0.500 1.902 -2.224; H -0.316 -3.031 -0.045; H 2.947 0.530 0.405; H 0.715 -0.850 -2.723; H 2.760 0.667 -1.128; H 1.184 0.450 2.714; H -0.658 2.385 1.627; H 0.943 2.254 -1.790; H -1.162 -2.488 1.134; H -1.703 -0.091 2.680", "forms_compared_with_outer_waters": {"about": "Each is from its own search, and as DFT left it. Their free energies are by ωB97M-V and the learned potential's vibrations, and are unsure by about 10 kJ/mol. ", "forms": [{"form": "[Y(C₆H₅O₂)(H₂O)₆]²⁺", "spin": "singlet", "shape": "dodecahedral", "donors": {"phenolic OH of C₆H₅O₂": 1, "phenolic O of C₆H₅O₂": 1, "H₂O": 6}, "the_ligands'_movable_protons_are_on": {"phenolic O, bound to the centre": 1}, "free_energy_kJ_per_mol": 0}, {"form": "[Y(C₆H₅O₂)(H₂O)₇]²⁺", "spin": "singlet", "shape": "square antiprismatic", "donors": {"phenolic O of C₆H₅O₂": 1, "H₂O": 7}, "the_ligands'_movable_protons_are_on": {"phenolic O": 1}, "free_energy_kJ_per_mol": 25}]}, "its_clusters_with_outer_waters": [{"hydrogen_bonds_given_to_the_outer_waters": 12, "hydrogen_bonds_taken_from_them": 4, "ωB97M-V_charge_on_them_e": 0.54, "B3LYP-D4_bonds_to_the_centre_Å": {"phenolic O of C₆H₅O₂": [2.308], "phenolic OH of C₆H₅O₂": [2.427], "H₂O": [2.377, 2.388, 2.407, 2.427, 2.475, 2.487]}, "ωB97M-V_chemical_potential_less_that_with_no_outer_waters_kJ_per_mol": -47.6}], "the_first_cluster's_B3LYP-D4_atoms_Å": "Y 0.000 0.000 0.000; O -1.161 -0.192 2.122; C -2.521 -0.289 2.097; C -3.300 -0.582 3.215; C -4.698 -0.661 3.080; C -5.289 -0.442 1.834; C -4.498 -0.147 0.715; C -3.102 -0.072 0.826; O -2.289 0.219 -0.202; H -2.818 -0.745 4.181; H -5.312 -0.890 3.954; H -6.375 -0.498 1.725; H -4.957 0.028 -0.261; O 0.462 -1.054 -2.080; O 2.263 0.745 -0.669; O 0.431 1.990 1.321; O -0.203 1.909 -1.581; O 1.600 -1.038 1.437; O -0.661 -2.313 0.086; H -0.198 -1.681 -2.458; H 1.274 -1.779 2.003; H 0.921 2.655 0.783; H -1.117 2.271 -1.598; H -1.086 -2.654 -0.731; H 2.943 0.089 -0.452; H 0.834 -0.503 -2.800; H 2.331 0.887 -1.636; H 1.979 -0.387 2.071; H -0.433 2.443 1.524; H 0.350 2.665 -1.270; H -1.157 -2.695 0.844; H -0.750 -0.299 3.041; O -0.444 5.634 0.836; H -1.002 4.913 1.214; H -0.063 6.091 1.602; O 2.074 0.999 3.248; H 2.834 1.546 3.497; H 1.518 1.542 2.638; O 1.252 3.922 -0.416; H 0.726 4.661 -0.014; H 2.124 4.279 -0.640; O -3.277 -0.676 -2.558; H -4.224 -0.825 -2.420; H -2.944 -0.317 -1.692; O -1.889 -3.458 2.278; H -2.283 -4.341 2.195; H -2.586 -2.895 2.657; O 0.064 -0.511 4.396; H 0.359 -1.426 4.192; H 0.848 0.048 4.195; O -1.863 3.385 1.539; H -2.527 3.172 2.238; H -2.307 3.209 0.679; O -2.760 2.687 -0.994; H -3.573 2.846 -1.495; H -2.751 1.719 -0.753; O 1.649 1.025 -3.403; H 1.910 1.387 -4.262; H 0.894 1.562 -3.083; O 0.657 -2.933 3.199; H 1.164 -3.719 3.451; H -0.237 -3.250 2.933; O -1.597 -2.763 -2.470; H -2.331 -2.107 -2.605; H -1.753 -3.503 -3.074; O -3.743 2.706 3.425; H -3.523 2.976 4.330; H -3.773 1.733 3.459"}, {"species": "[Y(C₆H₄O₂)(H₂O)₇]⁺", "spin": "singlet", "coordination_number": 9, "shape": "capped square antiprismatic", "bonds_to_the_centre": [{"donor": "phenolic O of C₆H₄O₂", "B3LYP-D4_lengths_Å": [2.292, 2.298], "ωB97M-V_bond_orders": [0.44, 0.44]}, {"donor": "H₂O", "B3LYP-D4_lengths_Å": [2.452, 2.46, 2.463, 2.465, 2.53, 2.534, 2.584], "ωB97M-V_bond_orders": [0.28, 0.28, 0.28, 0.28, 0.25, 0.23, 0.21]}], "ωB97M-V_charges_e": {"Y": 1.39, "C₆H₄O₂": -1.34, "H₂O, on average": 0.14}, "most_positive_proton": {"on": "O", "ωB97M-V_charge_e": 0.429, "B3LYP-D4_bond_length_Å": 0.97}, "ωB97M-V_levels_eV": {"highest filled": -7.245, "lowest empty": 0.435}, "ωB97M-V_dipole_D": 21.03, "ωB97M-V_SMD_solvation_energy_kJ_per_mol": -406.2, "B3LYP-D4_zero_point_energy_kJ_per_mol": 670.0, "symmetry_number": 1, "searched": {"relaxations by the learned potential": 176, "constitutions ranked by DFT": 30, "forms that DFT began to relax": 9}, "other_forms": [{"form": "[Y(C₆H₄O₂)(H₂O)₆]⁺", "spin": "singlet", "shape": "dodecahedral", "donors": {"phenolic O of C₆H₄O₂": 2, "H₂O": 6}, "free_energy_above_it_with_no_outer_waters_kJ_per_mol": {"ωB97M-V": -19.9, "PBE0-D3(BJ)": -22.6, "r²SCAN-D4": -17.1, "LC-ωPBE-D3(BJ)": -24.8}}, {"form": "[Y(C₆H₄O₂)(H₂O)₅]⁺", "spin": "singlet", "shape": "pentagonal bipyramidal", "donors": {"phenolic O of C₆H₄O₂": 2, "H₂O": 5}, "free_energy_above_it_with_no_outer_waters_kJ_per_mol": {"ωB97M-V": -13.4, "PBE0-D3(BJ)": -21.1, "r²SCAN-D4": -8.1, "LC-ωPBE-D3(BJ)": -24.5}}], "B3LYP-D4_harmonic_wavenumbers_cm⁻¹": "27 40 61 66 74 85 93 104 106 114 124 130 136 137 148 151 164 169 173 179 191 198 207 213 229 236 248 264 265 270 314 319 337 339 347 355 364 370 412 442 452 455 466 473 476 481 514 533 584 596 612 624 693 754 766 809 867 878 936 976 1042 1105 1141 1228 1287 1289 1357 1469 1514 1551 1557 1562 1564 1570 1573 1582 1610 1618 3156 3160 3171 3184 3466 3543 3752 3753 3755 3760 3763 3798 3811 3830 3833 3834 3839 3842", "B3LYP-D4_atoms_Å": "Y 0.000 0.000 0.000; O 0.737 -1.898 1.065; C 2.056 -2.013 1.266; C 2.661 -3.154 1.814; C 4.053 -3.210 2.003; C 4.851 -2.121 1.644; C 4.261 -0.970 1.094; C 2.875 -0.897 0.899; O 2.253 0.172 0.380; H 2.026 -4.001 2.092; H 4.505 -4.109 2.431; H 5.934 -2.159 1.788; H 4.876 -0.110 0.810; O -1.797 -1.667 -0.016; O 0.751 2.000 1.454; O -0.797 -0.212 2.395; O 0.863 -1.420 -1.814; O -1.467 0.197 -2.052; O 0.842 1.701 -1.570; O -1.873 1.574 0.294; H -1.614 -2.356 0.644; H -2.703 -1.368 0.161; H 1.649 1.630 1.288; H 0.733 2.858 1.003; H -0.234 -1.014 2.445; H -0.347 0.459 2.932; H 1.724 -1.830 -1.633; H 0.957 -0.999 -2.683; H -1.024 0.592 -2.819; H -1.814 -0.652 -2.368; H 0.368 2.546 -1.618; H 1.759 1.932 -1.348; H -2.261 1.637 1.181; H -2.611 1.390 -0.308", "forms_compared_with_outer_waters": {"about": "Each is from its own search, and as DFT left it. Their free energies are by ωB97M-V and the learned potential's vibrations, and are unsure by about 10 kJ/mol. ", "forms": [{"form": "[Y(C₆H₄O₂)(H₂O)₆]⁺", "spin": "singlet", "shape": "square antiprismatic", "donors": {"phenolic O of C₆H₄O₂": 2, "H₂O": 6}, "free_energy_kJ_per_mol": 0}, {"form": "[Y(C₆H₄O₂)(H₂O)₆]⁺", "spin": "singlet", "shape": "dodecahedral", "donors": {"phenolic O of C₆H₄O₂": 2, "H₂O": 6}, "free_energy_kJ_per_mol": 2}]}, "its_clusters_with_outer_waters": [{"its_form_in_this_cluster": {"form": "[Y(C₆H₄O₂)(H₂O)₆]⁺", "spin": "singlet", "shape": "square antiprismatic", "donors": {"phenolic O of C₆H₄O₂": 2, "H₂O": 6}}, "hydrogen_bonds_given_to_the_outer_waters": 11, "hydrogen_bonds_taken_from_them": 6, "ωB97M-V_charge_on_them_e": 0.26, "B3LYP-D4_bonds_to_the_centre_Å": {"phenolic O of C₆H₄O₂": [2.31, 2.321], "H₂O": [2.4, 2.417, 2.434, 2.451, 2.47, 2.482]}, "ωB97M-V_chemical_potential_less_that_with_no_outer_waters_kJ_per_mol": -55.6}], "the_first_cluster's_B3LYP-D4_atoms_Å": "Y 0.000 0.000 0.000; O 1.250 -1.798 0.770; C 2.439 -1.519 1.335; C 3.301 -2.508 1.827; C 4.525 -2.159 2.420; C 4.891 -0.815 2.527; C 4.037 0.186 2.035; C 2.814 -0.149 1.439; O 1.979 0.766 0.913; H 3.002 -3.556 1.738; H 5.187 -2.943 2.798; H 5.842 -0.536 2.988; H 4.315 1.242 2.104; O -1.581 -1.799 0.325; O 1.631 3.159 2.105; O -0.550 -0.022 2.388; O 1.454 -0.619 -1.850; O -1.349 -0.316 -2.045; O 0.499 2.112 -1.205; O -1.854 1.486 0.339; H -1.381 -2.327 1.127; H -2.555 -1.621 0.348; H 1.813 2.281 1.674; H 1.086 3.647 1.448; H -0.377 -0.862 2.844; H -0.330 0.708 3.014; H 2.438 -0.631 -1.733; H 1.297 -0.169 -2.693; H -1.032 0.263 -2.782; H -1.234 -1.255 -2.355; H 0.215 2.937 -0.735; H 1.472 2.213 -1.303; H -2.160 1.836 1.209; H -2.645 1.385 -0.230; O -3.797 0.658 -1.445; H -2.989 0.246 -1.843; H -4.289 1.071 -2.170; O 1.032 -3.730 -1.055; H 0.791 -4.539 -0.580; H 1.145 -3.035 -0.346; O -0.343 -2.912 2.541; H 0.370 -2.636 1.897; H -0.160 -3.833 2.777; O -2.403 5.005 1.255; H -2.554 4.205 1.813; H -3.121 4.998 0.603; O -2.539 2.686 2.706; H -3.284 2.394 3.252; H -1.724 2.562 3.255; O 4.169 -0.465 -1.563; H 4.372 -0.851 -0.696; H 4.077 0.499 -1.382; O -0.894 -2.867 -2.807; H -1.671 -3.435 -2.700; H -0.227 -3.215 -2.160; O -0.129 2.227 3.856; H 0.574 2.655 3.283; H 0.164 2.304 4.776; O -4.275 -1.343 0.346; H -4.555 -0.967 1.194; H -4.289 -0.588 -0.288; O -0.300 1.526 -3.752; H -0.025 1.947 -2.903; H -0.930 2.140 -4.158; O 0.007 4.396 0.178; H -0.887 4.650 0.529; H 0.365 5.194 -0.239; O 3.274 2.077 -0.961; H 3.753 2.855 -0.639; H 2.860 1.650 -0.154"}], "run_times": ["a search by a learned potential (OrbMol-v2, with a cheap continuum), with single points and forces by B3LYP-D4 in C-PCM water in PySCF, 2 runs (37 to 38 atoms): 1,801 to 1,969 s each on 8 vCPUs (AMD EPYC).", "relaxation of the likeliest forms by B3LYP-D4 in C-PCM water, in PySCF, 2 runs (37 to 38 atoms): 1,479 to 1,551 s each on 16 vCPUs (AMD EPYC, Intel Xeon).", "a search by a learned potential (OrbMol-v2, with a cheap continuum), with single points by B3LYP-D4 in C-PCM water in PySCF (3 atoms): 18 s on 8 vCPUs (AMD EPYC).", "relaxation of the likeliest forms by B3LYP-D4 in C-PCM water, in PySCF (3 atoms): 17 s on 4 vCPUs (AMD EPYC).", "vibrations by B3LYP-D4 in C-PCM water, in PySCF (3 atoms): 5 s on 4 vCPUs (AMD EPYC).", "def2-TZVPD single points in PySCF, in four functionals in SMD water, and in ωB97M-V also in C-PCM and a vacuum, 2 runs (3 to 25 atoms): 11 to 1,251 s each on 4 vCPUs (AMD EPYC).", "def2-TZVPD single points in PySCF, in four functionals in SMD water, and in ωB97M-V also in C-PCM and a vacuum, 7 runs (28 to 38 atoms): 897 to 2,444 s each on 8 vCPUs (AMD EPYC, Intel Xeon).", "vibrations by B3LYP-D4 in C-PCM water, in PySCF, 4 runs (28 to 32 atoms): 1,286 to 2,017 s each on 16 vCPUs (AMD EPYC).", "vibrations by B3LYP-D4 in C-PCM water, in PySCF, 2 runs (34 to 35 atoms): 1,196 to 1,223 s each on 32 vCPUs (AMD EPYC).", "a search for forms with more bound waters by a learned potential (OrbMol-v2, with a cheap continuum), with single points by B3LYP-D4 in C-PCM water in PySCF (38 atoms): 141 s on 8 vCPUs (Intel Xeon).", "a search of outer waters by a learned potential (OrbMol-v2, with a cheap continuum), 5 runs (67 to 74 atoms): 864 to 2,876 s each on 32 vCPUs (AMD EPYC, Intel Xeon).", "relaxation with outer waters by B3LYP-D4 in C-PCM water, in PySCF, 5 runs (67 to 74 atoms): 908 to 4,168 s each on 32 vCPUs (AMD EPYC, Intel Xeon).", "def2-TZVPD single points in PySCF, in three functionals in SMD water, 2 runs (67 to 68 atoms): 1,594 to 1,906 s each on 32 vCPUs (AMD EPYC, Intel Xeon).", "def2-TZVPD single points in PySCF, in three functionals in SMD water, 3 runs (70 to 74 atoms): 1,145 to 1,456 s each on 60 vCPUs (Intel Xeon).", "vibrations with outer waters by B3LYP-D4 in C-PCM water, in PySCF, 9 runs (68 to 70 atoms): 3,046 to 6,084 s each on 32 vCPUs (AMD EPYC, Intel Xeon)."]}